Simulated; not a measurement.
{"property": "adsorption energy beyond DFT", "adsorbate": "AlCl3", "adsorbate_name": "aluminium trichloride", "adsorbate_formula": "AlCl3", "surface": "bare wurtzite ZnO(10-10)", "series": ["Adsorption of the methylaluminium chlorides on bare wurtzite ZnO(10-10), changing the number of Cl", "Adsorption of compounds of Al on bare wurtzite ZnO(10-10), changing the ligands", "Adsorption of the compounds MCl3 on bare wurtzite ZnO(10-10), changing the central atom M", "Adsorption of AlCl3 on the bare nonpolar faces of hexagonal semiconductors, changing the compound", "Adsorption of AlCl3 on bare oxides, changing the oxide", "Adsorption of AlCl3 on wurtzite ZnO(10-10), changing how the surface is ended"], "definition": "The energy of the slab with one adsorbate, less those of the relaxed clean slab and the free adsorbate, so that a negative one means binding. It has no zero-point, thermal or spin–orbit term.", "slab": "The slab was cut from the bulk crystal, with 4 bilayers, of which the lowest 2 are held. Its back is bare and relaxed. Its cell has 64 Zn and 64 O, and one adsorbate on one side, which is 0.75 per nm².", "structures": "A value beyond DFT is from single points on r²SCAN+rVV10's lattice and structures, and not at its own minimum. The structure with the adsorbate is the lowest found in which it stays whole, from poses that learned potentials proposed. Its Al is bonded to 2 O of the surface; 2 of its Cl are each bonded to 1 Zn of the surface.", "methods": {"RPA": "Exact exchange and the RPA's correlation on PBEsol's orbitals, with PAW, cutoffs of 570 eV for the orbitals and 200 eV for the response, and the DFT code's own corrections for that cutoff and for the mesh. It takes the whole slab, without spin, in a cell 22 Å high, with the Γ point, and the free adsorbate in a box. rSE adds renormalised single excitations.", "the functionals": "Plane-wave PAW DFT, with a dipole correction and Gaussian smearing of 0.01 eV, extrapolated to none. r²SCAN+rVV10 relaxed the slabs at a cutoff of 570 eV with the Γ point. rev-vdW-DF2, RPBE-D3, HSE06-D3 and ωB97M-V are self-consistent single points on those structures, at 510 eV (570 for ωB97M-V). D3 is the dftd3 library's, with zero damping for RPBE and Becke–Johnson damping for HSE06. The free adsorbate is in a box, at Γ. The DFT code's cutoffs are the middle of a smooth edge, and its single points have its search for lower electronic states. The slab's runs have no spin, and that with the adsorbate was tested for a magnetic state."}, "known_errors": {"beyond DFT": "This sort of face and adsorbate is unchecked against measurements. Against 25 measured energies of small molecules on bare MgO, TiO₂ and ZnO, RPA+rSE erred by 0.15 eV (24%) on average, nearly all by binding too strongly, which met our marks; RPA erred by 0.09 eV (15%) on average, which met our marks; r²SCAN+rVV10 erred by 0.12 eV (20%) in the same cases. In 76 adsorptions on covalent faces, mostly weak ones (with a median of 0.4 eV), correcting a cluster to CCSD(T) moved RPA+rSE by 0.03 eV (6%) on average, and the RPA alone lay 0.09 eV (17%) from the result. In tests of convergence alone, a finer mesh or a higher response cutoff moved the RPA by 0.01 eV (1%) on average.", "the functionals": "Against 25 measured energies of small molecules on bare MgO, TiO₂ and ZnO, r²SCAN+rVV10 passed our check. It missed them by 0.12 eV on average (20% of their mean), always binding too strongly, and changes between like cases by 0.08 eV (23%). The other methods' errors in the energies were 9% in rev-vdW-DF2, 17% in RPBE-D3, 24% in HSE06-D3 and 19% in ωB97M-V. None of those adsorbates had Al or Cl, so this case counts as unchecked. In 76 adsorptions of molecules on silicon and, less often, its oxide and nitride, mostly weak ones, the mean differences from our values corrected to CCSD(T) were 8% (0.05 eV) for r²SCAN+rVV10, 10% for rev-vdW-DF2, 12% for ωB97M-V, 15% for RPBE-D3 and 17% for HSE06-D3. In 70 random cases, two searches that were at least as thorough as this one differed by over 0.05 eV in five (by up to 1.2 eV, or about 50%), and in a sixth only one of them found a minimum with the molecule whole. So a lower structure is missed in a few per cent or more. In 25 cases, 1.3 to 2 times the area moved the energy by 0.02 eV on average (1%), and 0.19 at most. In 27 cases on nine crystalline faces, a slab half as thick again moved it by 0.01 eV on average (1%) and 0.08 at most, but on rutile TiO₂(110) the thickness moved it by up to 0.3 eV (12%)."}, "notes": ["The energies count from a single molecule, but its vapour can be largely dimers or larger clusters, from which it would bind less strongly."], "adsorption_energy_eV": {"RPA+rSE": -3.58, "RPA": -3.31, "r²SCAN+rVV10": -3.75, "rev-vdW-DF2": -3.31, "RPBE-D3": -3.39, "HSE06-D3": -3.89, "ωB97M-V": -3.87}, "agreement": "All the methods agree on the sign.", "parts_of_RPA+rSE_eV": {"without_correlation": -2.37, "RPA_correlation": -0.94, "single_excitations": -0.27}, "structure": {"about": "In Å, from the slab's nearest atom, with z along the outward normal.", "cell_ang": [[12.903, 0.0, 0.0], [0.0, 10.392, 0.0], [0.0, 0.0, 30.0]], "adsorbate": ["Al -1.32 0.44 1.24", "Cl 0.26 1.92 2.13", "Cl -1.27 -1.54 2.26", "Cl -2.90 1.91 2.14"], "nearest_atoms_of_the_slab": ["O 0.00 0.00 0.00", "O -2.67 -0.01 0.02", "Zn 0.27 3.24 0.19", "Zn -2.94 3.24 0.19", "Zn -1.34 0.73 -1.32", "Zn 0.19 -1.93 -0.05", "Zn -2.87 -1.93 -0.11", "O -1.34 2.57 -0.81", "O -1.33 -2.72 -0.90", "O 1.85 2.53 -0.80", "O -4.52 2.53 -0.79", "Zn 1.82 0.59 -0.64", "Zn -4.50 0.59 -0.63", "O 0.27 5.11 0.12", "O -2.94 5.11 0.12"]}, "run_times": ["the RPA on PBEsol's orbitals, in the DFT code (132 atoms): 77 s on one H100.", "the RPA on PBEsol's orbitals, in the DFT code (128 atoms): 64 s on one H200.", "the RPA on PBEsol's orbitals, for the free adsorbate, in the DFT code (4 atoms): 21 s on one H100."]}